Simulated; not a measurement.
{"formula": "GeNTe", "space_group": "C2/m", "property": "spin–orbit splittings at the band edges", "method": {"name": "r²SCAN with spin–orbit coupling", "program": "dft", "known_error": "In our tests on 11 semiconductors with no atom heavier than tellurium, r²SCAN's split-off energies were typically 5% under the measured ones (in Carrier and Wei, arXiv:cond-mat/0403409), while its gaps are usually too narrow, and its spin splittings have had only one test against measurement (Sakano et al., arXiv:1205.3005)."}, "notes": ["The bands, and so the gap, were made self-consistent with spin–orbit coupling, with no atom moved.", "The crystal has an inversion, which with time reversal keeps every level twofold, so no band's spins are split.", "Coordinates of k are in the reciprocal axes of the conventional cell."], "caution": "The crystal's structure or ground state is in some doubt; see the notes after the results.", "values": {"r²SCAN_gap_without_the_coupling_eV": 0.44, "r²SCAN_gap_with_the_coupling_eV": 0.4, "valence_top_at": "near k = (0.38, 0.38, 0.19)", "conduction_bottom_at": "near k = (0.43, 0.43, 0.3)", "valence_spin_splitting_meV": 0, "valence_spin_splitting_coefficient_α_eV_Å": 0, "conduction_spin_splitting_meV": 0, "conduction_spin_splitting_coefficient_α_eV_Å": 0}, "structure": {"cell": {"a": 5.959, "b": 5.957, "c": 9.375, "beta": 102.46}, "sites": [["Ge", "4i", 0.2071, 0, 0.3731], ["N", "4i", 0.0927, 0, 0.0229], ["Te", "4i", 0.3069, 0, 0.6674]], "relaxed_in": "r²SCAN+rVV10", "starting_structure": "a calculated one from the Alexandria database"}, "ground_state": {"method": "r²SCAN+rVV10", "program": "dft", "energy_above_hull_meV_per_atom": 170, "magnetic_order": "none"}, "notes_on_the_results": {"notes": ["Without the coupling, neither edge is a threefold level that lies clear of the other bands, so no split-off energy is given.", "The remaining notes are on the crystal's structure and ground state.", "In r²SCAN+rVV10, a gap as narrow as this crystal's is often half the real one, or less."]}, "run_times": {"this_property": ["r²SCAN single point, 2 runs (6 atoms): 6 s (64 k-points) and 10 s (243 k-points) on 4 vCPUs (AMD EPYC).", "r²SCAN single point with band energies (6 atoms, 144 k-points, bands at 236 k-points): 8 s on 16 vCPUs (AMD EPYC).", "r²SCAN single point with band energies, 5 runs (6 atoms, 144 k-points): from 12 s (bands at 102 k-points) to 18 s (bands at 68 k-points) on 4 vCPUs (AMD EPYC), summing to 71 s.", "r²SCAN+SOC single point with band energies (6 atoms, 96 k-points, with a search for the band edges over many further k-points): 10 s on 16 vCPUs (AMD EPYC).", "Together these used 11 vCPU-minutes."]}}